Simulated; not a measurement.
{"formula": "BiB2O4F", "space_group": "P3_2", "property": "point defect", "of": {"defect": "S on F's site"}, "method": {"name": "HSE06 supercell at one k-point, with the atoms held where r²SCAN left them after a search in PBEsol, and corrected for its size", "program": "VASP 6.6.1, with our DFT code for the band gap and the permittivities, and pydefect 0.10.1 for the correction", "known_error": "Only two deep acceptors' levels were checked, which were 0.06 and 0.13 eV deeper than measured; it binds localised holes less deeply than our study in r²SCAN, by up to 2 eV in the widest gaps."}, "notes": ["Charges from +3 to −1 were calculated, in a supercell of 72 atoms whose images lie 9.3 Å apart. There, at one mean-value k-point, away from Γ, VASP relaxed 18 defect structures with PBEsol, and then, with r²SCAN, the best at each charge that the defect held. A relaxation stops, often at its first step in the second functional, once it is predicted to gain under 4 meV more in the first or 8 meV in the second, and that gain is counted. One that runs out of steps may have up to 50 meV left. The size correction (after Kumagai and Oba) uses a static permittivity of 12.3 to 14.9 by axis.", "Each charge's spin was chosen at a k-point that splits degenerate levels, and in PBEsol unless another came close there, so a higher one may be the true one. Only the nearest neighbours are listed, so longer bonds may be left out.", "The remaining notes are on the crystal's structure and ground state.", "With spin–orbit coupling a gap in r²SCAN is usually too narrow, so it needn't be nearer the real one than the gap without."], "caution": "Some of these results are doubtful; see the notes after them.", "values": {"host_band_gap_eV": 5.95, "stable_charges": [3, 2, 1, 0, -1], "transition_levels": [{"charges": "+3/+2", "above_valence_band_eV": 0.73, "below_conduction_band_eV": 5.22}, {"charges": "+2/+1", "above_valence_band_eV": 1.31, "below_conduction_band_eV": 4.64}, {"charges": "+1/0", "above_valence_band_eV": 1.94, "below_conduction_band_eV": 4.01}, {"charges": "0/-1", "above_valence_band_eV": 2.25, "below_conduction_band_eV": 3.7}]}, "structure": {"cell": {"a": 6.722, "c": 6.47}, "sites": [["Bi", "3a", 0.0393, 0.4331, 0], ["B", "3a", 0.017, 0.3965, 0.4506], ["B", "3a", 0.0237, 0.9035, 0.0018], ["O", "3a", 0.0375, 0.0946, 0.886], ["O", "3a", 0.149, 0.5914, 0.3149], ["O", "3a", 0.1529, 0.3528, 0.6007], ["O", "3a", 0.3108, 0.1089, 0.6404], ["F", "3a", 0.5763, 0.1445, 0.9025]], "relaxed_in": "r²SCAN", "starting_structure": "a measured one from the Crystallography Open Database"}, "ground_state": {"method": "r²SCAN", "program": "our DFT code", "energy_above_hull_meV_per_atom": 0, "magnetic_order": "none"}, "notes_on_the_results": {"notes": ["VASP then ran HSE06 on six of the defect's structures and on the perfect cell, with the atoms held. Those are the states that were stable in r²SCAN or might become so, and the hybrid hasn't tested any other charge. The valence-band top is the perfect cell's highest level, moved by r²SCAN's step from its k-point to the true top, and the gap of 6.0 eV is HSE06's by our DFT code. These values leave out spin–orbit coupling, which narrows the ground state's gap by 0.91 eV.", "As the Fermi level rises through the gap, the defect's charge goes from +3 to +2, then +1, then 0, then −1. (+3/+2) lies 0.73 eV above the valence-band top and 5.22 eV below the conduction-band bottom. (+2/+1) lies 1.31 eV above the valence-band top and 4.64 eV below the conduction-band bottom. (+1/0) lies 1.94 eV above the valence-band top and 4.01 eV below the conduction-band bottom. (0/−1) lies 2.25 eV above the valence-band top and 3.70 eV below the conduction-band bottom.", "Counting from the valence-band top, the study from r²SCAN's energies, in the same gap, has (+3/+2) at 0.87 eV; (+2/+1) at 1.50 eV; (+1/0) unsettled at 1.67 eV; (0/−1) at 2.37 eV. That study's energy at a charge of 0 isn't plain r²SCAN's, whose self-interaction tends to spread a carrier. The trapped hole's energy is taken from its orbital, as calculated in the same structure without that carrier.", "At a charge of −1, it has 1 B at 1.88 Å and 2 Bi at 2.66 to 2.76 Å, where F had 1 B at 1.44 Å and 1 Bi at 2.79 Å, and lies 0.4 Å off the site. At a charge of 0, with one unpaired electron and 67% of the atoms' spin on one S, it has 1 B at 1.91 Å and 1 Bi at 2.74 Å, where F had 1 B at 1.44 Å and 1 Bi at 2.79 Å, and lies 0.4 Å off the site. At a charge of +1, it has 1 F at 1.68 Å and 1 B at 2.03 Å, where F had 1 B at 1.44 Å, and lies 0.7 Å off the site, and one F atom has moved 1.0 Å towards the defect's site. At a charge of +2, with one unpaired electron and 52% of the atoms' spin on one S, it has 1 F at 1.66 Å, where F had 1 B at 1.44 Å (of which 1 B is now 2.64 Å away), and lies 0.9 Å off the site. At a charge of +3, with two unpaired electrons and 53% of the atoms' spin on one S, it has 1 O at 1.60 Å, where F had 1 B at 1.44 Å (of which 1 B is now 2.48 Å away), and lies 1.1 Å off the site, and one O atom has moved 0.9 Å towards the defect's site.", "At a charge of +2, HSE06 leaves a force of 0.9 eV/Å, net of any in the perfect cell, on an atom, so that state might gain up to some tenths of an eV by relaxing. With self-interaction taken out, the study in r²SCAN traps a hole 2.37 eV from the valence-band top, at a charge of 0. Methods can differ by half an eV or more on such a carrier, even on one structure.", "In r²SCAN another spin lay about as low at a charge of +3. The hybrid wasn't run with that spin, so such a charge may be more stable than it seems here.", "In the study in r²SCAN, the last hole at a charge of +3 is bound hardly more deeply, if at all, than one that traps itself in the perfect crystal, which gains 0.90 eV with its self-interaction avoided. So it may belong or pass to the host, and that charge may not be stable. In such a compound of Bi, HSE06's gap may be too wide as well as too narrow, and the levels' depths err with it.", "The remaining notes are on the crystal's structure and ground state.", "Without spin–orbit coupling, a wide gap in r²SCAN of an oxide of Bi is typically within about 10% of the measured edge of absorption."]}, "run_times": {"this_property": ["Our DFT code, r²SCAN single point (24 atoms, 4×4×4 k-mesh): 18 s on 4 vCPUs (AMD EPYC).", "Our DFT code, HSE06 single point with band energies (24 atoms, 3×3×3 k-mesh, bands at 4 k-points): 93 s on 16 vCPUs (AMD EPYC).", "Our DFT code, r²SCAN single point with band energies (24 atoms, 96 k-points, bands at 4 k-points): 23 s on 4 vCPUs (AMD EPYC).", "Our DFT code, r²SCAN DFPT Γ-point phonons, permittivity and Born charges with their ground state (24 atoms, 4×4×4 k-mesh, further k-points of its own for the field's response): 48 s on 16 vCPUs (AMD EPYC).", "pydefect, finite-size charge corrections, 32 runs: 2 to 6 s each on 4 vCPUs (AMD EPYC), summing to 89 s.", "Its runs, timed or not, include those on the perfect crystal, and the semilocal search for the defect's structures."]}}